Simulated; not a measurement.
{"formula": "NbPd2Pt5", "space_group": "I4/mmm", "property": "Bader charges", "method": {"name": "r²SCAN, with Bader's analysis of the density", "program": "our DFT code", "known_error": "In our tests on over 100 crystals, our DFT code's and VASP's mean charges of an element differed by 0.01 e in the median, and by about 0.3 e at most, in perchlorates, where our DFT code's match a calculation with all the electrons."}, "notes": ["Sites are numbered by element in the order of the structure's list, and are given only where an element's atoms differ by 0.05 e or more.", "A Bader charge is not an oxidation state: in a salt it's usually smaller, and in an alloy it also counts how the atoms share the space.", "Our own script averages the atoms' charges, and gives any maximum of the density on a bond between two like atoms of a non-metal or metalloid to those atoms.", "Electrons between the atoms, as in an electride, count as an atom's unless the density has a maximum there.", "The values leave out spin–orbit coupling."], "values": {"mean_charges_e": {"Nb": 1.77, "Pd": 0.06, "Pt": -0.38}, "charges_of_unlike_sites_e": {"Pt1": -0.43, "Pt2": -0.36}, "mean_basin_volumes_Å3": {"Nb": 11.2, "Pd": 14.7, "Pt": 16.5}}, "structure": {"cell": {"a": 3.971, "c": 15.639}, "sites": [["Nb", "2a", 0, 0, 0], ["Pd", "4e", 0, 0, 0.253], ["Pt", "2b", 0, 0, 0.5], ["Pt", "8g", 0, 0.5, 0.1216]], "relaxed_in": "r²SCAN", "starting_structure": "a calculated one from the Alexandria database"}, "ground_state": {"method": "r²SCAN", "program": "our DFT code", "energy_above_hull_meV_per_atom": 1, "magnetic_order": "none"}, "run_times": {"this_property": ["Our DFT code, r²SCAN single point with Bader charges (8 atoms, 800 k-points): 25 s on 4 vCPUs (AMD EPYC)."]}}